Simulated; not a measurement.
{"material": "amorphous SiO₂/largely crystalline HfO₂ with an oxide layer of Sr, at 3.6×10¹⁴ cations/cm²", "family": "thinner and thicker dipole layers between amorphous silica and largely crystalline hafnia", "design": {"dopant": "Sr", "codopant": null, "share": 50, "cations": 4}, "added_cations_1e14_per_cm2": {"Sr": 3.63}, "method": "Learned potentials made this structure. NEP89 quenched the two films, and PET-MAD relaxed them, and then, with every mass set to 25 u, melted the middle of the stack at 5000 K, held it at 3200 K for 4.5 ps, cooled it to 1400 K in 9 ps and then to 100 K, and relaxed it. r²SCAN at 500 eV (PAW, Γ point, dipole correction) then relaxed it for up to 12 steps, towards 0.12 eV/Å. Atoms tagged 0 stayed where the potentials put them, and those tagged 2 moved as one body. The undoped stacks' and crystalline oxides' values were calculated beforehand in the DFT code, with the same PAW files. A threshold shift is the vacuum step of a blank, which is the same stack with a layer of HfO₂, less this stack's. The blank's layer has as many cations as this one. What HSE06 adds to the blank is taken from a blank with eight. No cell was tested for whether bonds still join the silica to the hafnia.", "check_against_measurements": "At this dose the method failed its check. With La, Al and Y, mean shifts from the blank were 0.165 V off, where predicting no shift gives 0.166, though the three came out in the measured order. From the stack with no layer, which wasn't the check's zero, they were 0.05 V off. The measured values were interpolated or scaled from other doses, and the other elements and quantities are unchecked at this one. Measured with Sr alone, in other stacks: the most negative of five caps of unknown dose (Kirsch et al., Applied Physics Letters, 2008), whose shifts were 0.25 to 0.6 V in size (Sivasubramani et al., VLSI Symposium 2007).", "limits": "There is no silicon channel, gate metal or fixed charge, and the layer was put at the interface by hand. The potentials have no explicit long-range electrostatics. PET-MAD's energies favour large dipoles more than r²SCAN's do, so it probably exaggerates differences between layers. The slab's free faces can set its gap. The melt's height is fixed by an assumed volume for each oxide, which the added thickness mostly repeats.", "note": "This is one small glass. Its step scatters from glass to glass by 0.6 to 1.2 V, depending on the layer, so only the mean of many is a prediction. A state's shares are as the DFT code divides it among the atoms, and another division would give other shares.", "zero_of_the_shifts": "The blank only adds HfO₂ to HfO₂, which should shift nothing, yet its vacuum step lies 0.21 ± 0.05 V from that of the stack with no layer, for an unknown cause. So the zero of these shifts is unsure by about that much, and those from the blank were mostly more negative than the measured ones.", "threshold_shift_of_all_cells_V": {"mean": -0.639, "standard_error": 0.076, "cells": 128, "mean_from_the_stack_with_no_layer": -0.425}, "r2SCAN": {"vacuum_step_hafnia_less_silica_eV": 0.922, "slab_gap_eV": 2.081, "highest_filled_state_shares": {"Si": 0.0, "O": 0.94, "Hf": 0.04, "Sr": 0.02}, "lowest_empty_state_shares": {"Si": 0.49, "O": 0.51, "Hf": 0.0, "Sr": 0.0}, "threshold_shift_V": -2.785, "largest_force_left_eV_per_angstrom": 0.07, "dopants": {"Sr": {"effective_coordination_number": 4.76, "oxygen_bond_angstrom": 2.483, "share_of_its_oxygens_on_Si": 0.44, "share_of_its_oxygens_on_Hf": 0.62}}, "Si_O_Si_bridges": 45, "oxygens_on_one_Si": 5, "O_O_bonds": 0}, "structure_from_the_learned_potentials": {"cell_angstrom": [10.5, 10.5, 28.0], "elements": "Si O Si O O O O O O Si O O O O Si Si O Si O Si O O O O Si O Si Si O O Si O O Si Si Si O O O Si O Si O O O Si Si Si Si O O O O O O O O O O O Si Si O O Si O O Si O O O O Hf O O O O O O O O O O O Hf Hf Hf O Hf O O O O O Hf Hf O O Hf O Hf O O O Hf O O O O Hf Hf O O Hf O O O O Hf Hf O O Hf Hf O O Hf O O Hf O O O Hf Hf O O O Hf O Hf O Hf O O O O Sr Sr Sr O Sr", "tags": "11101010110010101110000110000110000010011010110111100110111000100001110011112122211211121222111221212222121122212221211121121112211112211221222211111111", "positions_angstrom": [[4.829, 9.574, 12.108], [0.031, 0.757, 10.359], [0.326, 8.366, 13.334], [9.895, 1.526, 6.296], [5.703, 3.154, 12.304], [2.95, 8.216, 5.574], [0.724, 9.716, 12.488], [3.954, 6.67, 8.999], [8.108, 2.871, 12.933], [10.389, 0.465, 11.96], [7.539, 0.433, 5.528], [5.524, 9.154, 5.499], [1.07, 7.264, 12.235], [8.316, 4.594, 7.94], [7.758, 9.536, 11.551], [4.426, 3.384, 8.822], [1.1, 4.281, 12.874], [7.215, 4.578, 9.095], [1.704, 2.667, 10.611], [0.412, 2.685, 6.839], [1.203, 8.597, 7.485], [1.874, 0.763, 8.463], [1.94, 2.366, 6.423], [7.217, 6.081, 9.723], [8.089, 6.372, 11.086], [10.326, 4.081, 6.274], [7.068, 9.426, 5.969], [8.041, 10.284, 8.569], [0.317, 2.795, 8.468], [4.709, 8.872, 10.489], [1.6, 2.943, 12.239], [9.375, 7.399, 7.52], [2.1, 6.208, 7.068], [9.219, 7.242, 5.902], [4.06, 9.236, 6.229], [2.875, 1.327, 7.273], [0.49, 1.769, 12.745], [3.12, 4.274, 8.494], [8.546, 5.795, 5.577], [7.253, 3.692, 11.922], [6.423, 9.607, 12.441], [1.636, 7.568, 6.296], [7.967, 7.952, 11.301], [5.764, 4.244, 8.469], [7.501, 3.536, 10.312], [4.428, 2.267, 11.779], [8.265, 1.59, 6.405], [4.368, 8.178, 9.16], [0.524, 6.815, 10.756], [4.374, 2.826, 10.29], [7.504, 10.145, 10.055], [0.289, 7.352, 5.369], [3.415, 0.221, 6.23], [9.649, 5.952, 10.903], [4.525, 0.651, 11.801], [9.588, 9.929, 8.233], [7.396, 5.359, 12.19], [3.159, 2.622, 12.703], [8.845, 0.022, 12.212], [7.849, 1.303, 7.983], [10.303, 8.498, 8.283], [2.657, 5.803, 8.543], [1.616, 6.055, 9.777], [7.112, 9.356, 7.601], [8.732, 4.411, 6.396], [4.313, 8.902, 7.78], [8.168, 8.371, 5.368], [0.988, 1.738, 9.499], [9.333, 7.922, 13.565], [0.096, 8.113, 9.827], [4.19, 2.051, 7.919], [7.878, 3.098, 5.903], [4.367, 9.867, 17.334], [4.397, 4.938, 15.229], [2.917, 8.515, 16.712], [2.413, 5.925, 16.962], [0.824, 4.231, 22.631], [9.818, 3.308, 16.871], [4.326, 4.232, 22.631], [0.825, 9.48, 22.632], [9.577, 1.822, 20.622], [4.302, 0.61, 18.934], [0.836, 5.984, 19.016], [7.825, 9.479, 22.631], [7.839, 9.876, 17.356], [4.201, 4.623, 17.15], [6.111, 7.298, 18.497], [4.327, 9.48, 22.631], [2.628, 7.296, 18.436], [6.076, 9.797, 20.812], [6.074, 1.824, 20.622], [9.577, 9.797, 20.811], [4.369, 8.463, 18.771], [6.08, 0.726, 16.944], [0.832, 4.578, 17.521], [2.575, 8.33, 22.202], [4.322, 7.04, 22.569], [4.301, 5.935, 18.852], [9.576, 3.08, 22.204], [1.056, 8.6, 14.804], [4.326, 5.665, 21.101], [7.828, 4.231, 22.632], [7.828, 7.038, 22.572], [4.327, 1.79, 22.579], [9.542, 7.287, 18.443], [2.575, 4.549, 20.813], [0.836, 8.414, 18.264], [9.647, 5.845, 17.045], [9.576, 4.544, 20.809], [6.076, 3.08, 22.205], [9.576, 8.329, 22.203], [7.879, 0.62, 18.943], [0.826, 7.038, 22.576], [4.327, 0.418, 21.106], [2.57, 7.076, 20.618], [6.026, 3.511, 17.031], [0.826, 1.789, 22.577], [2.514, 0.482, 16.927], [7.859, 4.614, 17.26], [0.888, 9.589, 16.657], [2.578, 1.827, 20.624], [9.674, 0.472, 16.896], [9.683, 1.91, 18.448], [2.576, 3.082, 22.206], [0.831, 0.668, 18.973], [7.82, 8.467, 18.804], [2.515, 1.94, 18.465], [6.077, 4.548, 20.814], [6.077, 7.073, 20.62], [6.054, 2.089, 18.491], [7.877, 5.932, 18.978], [9.23, 8.493, 16.704], [0.832, 3.181, 18.933], [7.827, 0.415, 21.104], [0.825, 5.667, 21.102], [6.289, 6.041, 17.002], [7.904, 3.073, 18.626], [7.826, 1.788, 22.574], [0.827, 0.417, 21.105], [7.884, 4.636, 15.266], [7.828, 5.664, 21.102], [9.579, 7.073, 20.62], [6.076, 8.33, 22.202], [2.577, 9.801, 20.814], [4.257, 3.086, 18.681], [6.126, 8.722, 16.837], [4.026, 8.689, 13.099], [6.023, 3.218, 14.721], [9.824, 3.516, 14.345], [7.715, 7.056, 15.0], [2.449, 3.4, 16.954], [3.078, 6.935, 14.575]]}, "structure_after_r2SCAN": {"cell_angstrom": [10.5, 10.5, 28.0], "elements": "Si O Si O O O O O O Si O O O O Si Si O Si O Si O O O O Si O Si Si O O Si O O Si Si Si O O O Si O Si O O O Si Si Si Si O O O O O O O O O O O Si Si O O Si O O Si O O O O Hf O O O O O O O O O O O Hf Hf Hf O Hf O O O O O Hf Hf O O Hf O Hf O O O Hf O O O O Hf Hf O O Hf O O O O Hf Hf O O Hf Hf O O Hf O O Hf O O O Hf Hf O O O Hf O Hf O Hf O O O O Sr Sr Sr O Sr", "tags": "11101010110010101110000110000110000010011010110111100110111000100001110011112122211211121222111221212222121122212221211121121112211112211221222211111111", "positions_angstrom": [[4.945, 9.547, 12.072], [0.066, 0.746, 10.347], [0.577, 8.298, 13.296], [9.895, 1.526, 6.296], [5.882, 3.006, 12.307], [2.95, 8.216, 5.574], [0.905, 9.655, 12.412], [3.954, 6.67, 8.999], [8.35, 2.788, 12.792], [10.526, 0.39, 11.94], [7.539, 0.433, 5.528], [5.524, 9.154, 5.499], [1.229, 7.202, 12.143], [8.316, 4.594, 7.94], [7.86, 9.505, 11.577], [4.426, 3.384, 8.822], [1.271, 4.226, 12.809], [7.216, 4.571, 9.098], [1.804, 2.633, 10.561], [0.412, 2.685, 6.839], [1.203, 8.597, 7.485], [1.874, 0.763, 8.463], [1.94, 2.366, 6.423], [7.232, 6.067, 9.738], [8.123, 6.336, 11.096], [10.326, 4.081, 6.274], [7.068, 9.426, 5.969], [8.041, 10.284, 8.569], [0.317, 2.795, 8.468], [4.858, 8.827, 10.463], [1.757, 2.877, 12.193], [9.375, 7.399, 7.52], [2.1, 6.208, 7.068], [9.219, 7.242, 5.902], [4.06, 9.236, 6.229], [2.875, 1.327, 7.273], [0.675, 1.684, 12.699], [3.12, 4.274, 8.494], [8.546, 5.795, 5.577], [7.392, 3.618, 11.892], [6.526, 9.663, 12.452], [1.636, 7.568, 6.296], [7.976, 7.907, 11.353], [5.764, 4.244, 8.469], [7.551, 3.507, 10.266], [4.566, 2.216, 11.754], [8.265, 1.59, 6.405], [4.439, 8.156, 9.151], [0.553, 6.796, 10.732], [4.467, 2.878, 10.306], [7.591, 10.11, 10.075], [0.289, 7.352, 5.369], [3.415, 0.221, 6.23], [9.681, 5.936, 10.885], [4.615, 0.601, 11.68], [9.588, 9.929, 8.233], [7.472, 5.284, 12.181], [3.293, 2.545, 12.67], [8.99, -0.057, 12.231], [7.849, 1.303, 7.983], [10.303, 8.498, 8.283], [2.657, 5.803, 8.543], [1.589, 6.021, 9.725], [7.112, 9.356, 7.601], [8.732, 4.411, 6.396], [4.313, 8.902, 7.78], [8.168, 8.371, 5.368], [1.006, 1.736, 9.492], [9.571, 7.886, 13.499], [0.095, 8.103, 9.821], [4.19, 2.051, 7.919], [7.878, 3.098, 5.903], [4.817, 9.63, 17.166], [4.832, 4.661, 15.106], [3.347, 8.283, 16.571], [2.852, 5.695, 16.814], [1.291, 3.962, 22.476], [10.213, 3.101, 16.758], [4.793, 3.962, 22.476], [1.292, 9.211, 22.476], [10.044, 1.553, 20.466], [4.783, 0.364, 18.77], [1.293, 5.726, 18.859], [8.293, 9.21, 22.475], [8.291, 9.642, 17.206], [4.625, 4.379, 17.027], [6.56, 7.076, 18.366], [4.794, 9.211, 22.476], [3.083, 7.061, 18.301], [6.543, 9.528, 20.656], [6.541, 1.555, 20.466], [10.044, 9.528, 20.655], [4.823, 8.232, 18.608], [6.53, 0.534, 16.75], [1.274, 4.338, 17.38], [3.042, 8.06, 22.047], [4.789, 6.77, 22.414], [4.76, 5.696, 18.696], [10.044, 2.811, 22.048], [1.391, 8.476, 14.704], [4.793, 5.396, 20.946], [8.295, 3.961, 22.476], [8.295, 6.769, 22.416], [4.794, 1.521, 22.423], [10.006, 7.046, 18.307], [3.042, 4.28, 20.658], [1.302, 8.172, 18.18], [10.1, 5.63, 16.867], [10.044, 4.275, 20.654], [6.543, 2.81, 22.049], [10.044, 8.06, 22.047], [8.324, 0.372, 18.784], [1.293, 6.769, 22.42], [4.794, 0.149, 20.95], [3.037, 6.806, 20.462], [6.472, 3.309, 16.96], [1.294, 1.52, 22.422], [2.997, 0.265, 16.772], [8.301, 4.373, 17.172], [1.294, 9.43, 16.639], [3.045, 1.558, 20.468], [10.094, 0.291, 16.722], [10.113, 1.68, 18.312], [3.043, 2.812, 22.051], [1.276, 0.375, 18.756], [8.27, 8.225, 18.649], [2.969, 1.697, 18.311], [6.544, 4.278, 20.658], [6.544, 6.804, 20.464], [6.492, 1.836, 18.36], [8.352, 5.683, 18.831], [9.74, 8.301, 16.618], [1.276, 2.917, 18.771], [8.294, 0.146, 20.949], [1.292, 5.398, 20.946], [6.762, 5.837, 16.875], [8.347, 2.827, 18.518], [8.293, 1.519, 22.418], [1.294, 0.148, 20.949], [8.227, 4.389, 15.163], [8.295, 5.395, 20.947], [10.046, 6.803, 20.464], [6.543, 8.061, 22.046], [3.044, 9.532, 20.659], [4.686, 2.841, 18.536], [6.588, 8.502, 16.669], [4.16, 8.637, 13.049], [6.438, 2.837, 14.705], [10.1, 3.331, 14.302], [8.06, 6.799, 14.943], [2.881, 3.157, 16.804], [3.398, 6.745, 14.55]]}, "run_times": ["melt and quench of 2 cells with the learned potential PET-MAD, 64 runs (152 atoms): 2,214 to 6,472 s each on 4 vCPUs (AMD EPYC, Intel Xeon).", "r²SCAN relaxation, 128 runs (152 atoms): 79 to 532 s each on 16 vCPUs (AMD EPYC, Intel Xeon).", "HSE06 single point, 4 runs (152 atoms): 392 to 471 s each on 16 vCPUs (AMD EPYC)."]}